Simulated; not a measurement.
{"formula": "Zn4SeS3", "space_group": "R3m", "property": "Pockels effect", "method": {"name": "r²SCAN perturbation theory for χ⁽²⁾, the Raman tensors, the Born charges and the vibrations at Γ, in a clamped cell at 0 K and at low optical frequency", "program": "The DFT code, with our own scripts for combining those by Veithen, Gonze and Ghosez's formula", "known_error": "In our tests on ten bulk crystals with gaps over 1.5 eV in r²SCAN, a main entry was typically 16% from the measured one and 0.6 to 1.3 times it, but three or four times off against films of AlN and GaN, and other entries were rougher."}, "notes": ["r is in Voigt's notation, with x along a and z along c. Symmetry gives the entries that aren't listed, and all change sign in the inverted crystal.", "Each largest value is over all polarisations of the light and directions of the field. The field's sense, which isn't given, is the one that makes r positive, and its parts' signs follow that.", "A field E changes the refractive index n by −n³rE/2.", "The remaining notes are on the crystal's structure and ground state.", "The gap in r²SCAN is typically 20 to 30% too narrow, by our tests."], "values": {"largest_r_pm_per_V": 2.25, "largest_n3r_pm_per_V": 30.2, "largest_n3r_over_the_permittivity_along_the_field_pm_per_V": 3.45, "of_the_largest_r": {"light_polarised": "along c", "field": "along c", "electrons_part_pm_per_V": 1.82, "ions_part_pm_per_V": 0.43, "clamped_permittivity_along_the_field": 8.77, "vibrations_that_give_most": [{"frequency_cm-1": 290, "part_pm_per_V": 0.25, "kinetic_energy": "69% on S and 25% on Zn"}, {"frequency_cm-1": 227, "part_pm_per_V": 0.21, "kinetic_energy": "49% on Se and 46% on Zn"}]}, "r_pm_per_V": {"r33": -2.25, "r22": -1.59, "r51": 1.09, "r13": 1.09}, "electrons_parts_pm_per_V": {"r33": -1.82, "r22": -1.25, "r51": 0.85, "r13": 0.85}, "ions_parts_pm_per_V": {"r33": -0.43, "r22": -0.34, "r51": 0.24, "r13": 0.24}, "refractive_indices_for_light_polarised": {"across c": 2.383, "along c": 2.378}}, "structure": {"cell": {"a": 3.859, "c": 37.837}, "sites": [["Zn", "3a", 0, 0, 0], ["Zn", "3a", 0, 0, 0.2445], ["Zn", "3a", 0, 0, 0.4963], ["Zn", "3a", 0, 0, 0.748], ["Se", "3a", 0, 0, 0.3092], ["S", "3a", 0, 0, 0.0615], ["S", "3a", 0, 0, 0.558], ["S", "3a", 0, 0, 0.8097]], "relaxed_in": "r²SCAN", "starting_structure": "a calculated one from the Alexandria database"}, "ground_state": {"method": "r²SCAN", "program": "dft", "energy_above_hull_meV_per_atom": 10, "magnetic_order": "none"}, "notes_on_the_results": {"notes": ["The electrons' response keeps r²SCAN's own gap, which is about 2.1 eV on its k-mesh, though a mesh can miss the band edges. The cell is clamped, as above its acoustic resonances, so the part that a piezoelectric strain adds is left out.", "The product n³r is largest for about the same light and field as r.", "The ratio of n³r to the clamped permittivity along the field is largest for about the same light and field as r."]}, "run_times": {"this_property": ["r²SCAN DFPT Raman tensors and χ⁽²⁾ with their ground state (8 atoms, 6×6×6 k-mesh, 12×12×12 k-mesh for the density and further k-points of its own for the field's response): 3.0 min on 16 vCPUs (AMD EPYC).", "r²SCAN DFPT Γ-point phonons, permittivity and Born charges with their ground state (8 atoms, 98 k-points, 392-point k-mesh for the density and further k-points of its own for the field's response): 34 s on 16 vCPUs (AMD EPYC).", "Together these used 56 vCPU-minutes."]}}